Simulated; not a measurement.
{"material": "amorphous Hf₈₅Sc₁₅ oxynitride with 50% N", "nominal_atomic_percent": {"Hf": 33.46, "N": 30.31, "O": 30.31, "Sc": 5.91}, "how_its_cells_were_made": "The learned potential PET-MAD-S 1.6 cooled 6 melts of about 100 atoms (starting temperature 4200 to 4500 K) at 98 to 890 K/ps, with its pressure corrected to DFT's, to 45% of their starting temperature, and then to 300 K in a few ps. VASP, in r²SCAN+rVV10 without spin, then relaxed each glass's atoms and volume at 0 K. Springs kept the hot anions from pairing. So fast a quench leaves more disorder than a real glass has, and the composition may really crystallise or unmix.", "cell": "Number 1 of 6. One cell's values scatter about the glass's.", "atoms_in_the_cell": {"Hf": 33, "N": 30, "O": 30, "Sc": 6}, "structure": {"method": "A learned potential's quench, last relaxed in r²SCAN+rVV10 by our DFT code.", "cubic_cell_side_angstrom": 10.811, "positions_angstrom": {"Hf": [[8.23, 1.34, 2.55], [8.38, 10.23, 9.0], [8.16, 4.74, 1.81], [1.89, 7.05, 0.63], [6.77, 10.01, 0.79], [2.16, 8.47, 6.47], [5.36, 2.3, 1.53], [1.93, 1.21, 7.36], [7.56, 2.42, 9.32], [1.37, 4.56, 5.6], [0.16, 2.51, 3.53], [10.23, 4.99, 9.57], [3.12, 4.67, 2.33], [4.62, 10.67, 6.95], [10.04, 2.66, 7.42], [7.33, 1.64, 5.77], [0.88, 9.18, 9.14], [2.08, 9.87, 3.73], [9.94, 10.29, 5.68], [0.02, 1.52, 10.56], [7.9, 7.66, 3.68], [7.01, 8.79, 6.35], [0.46, 7.27, 3.47], [4.44, 3.28, 7.32], [4.44, 6.93, 5.41], [5.48, 6.74, 2.27], [3.12, 2.38, 10.0], [5.8, 4.02, 4.44], [8.95, 4.83, 4.87], [9.86, 7.16, 7.0], [3.28, 10.3, 0.7], [9.96, 8.95, 1.09], [4.9, 8.19, 8.98]], "N": [[7.26, 5.56, 3.51], [10.55, 6.11, 5.17], [9.08, 9.11, 7.27], [0.91, 7.56, 7.82], [1.79, 3.67, 3.73], [6.37, 10.64, 5.71], [0.05, 1.01, 6.64], [4.51, 3.04, 3.2], [6.14, 6.67, 8.99], [3.88, 6.43, 1.14], [3.54, 0.01, 5.21], [5.88, 8.05, 4.5], [8.9, 6.12, 8.49], [2.31, 10.02, 7.81], [1.47, 6.0, 2.3], [6.3, 0.58, 2.45], [9.5, 7.46, 2.45], [9.51, 3.05, 9.59], [8.22, 1.43, 7.68], [7.35, 0.73, 10.34], [1.23, 2.19, 8.98], [3.95, 3.67, 0.63], [4.04, 1.5, 8.26], [2.62, 3.0, 6.29], [1.11, 8.9, 2.1], [5.5, 2.46, 5.8], [0.64, 9.08, 5.1], [10.3, 10.52, 9.94], [8.13, 8.83, 10.51], [4.45, 8.42, 6.91]], "O": [[7.3, 2.99, 1.29], [7.96, 6.73, 5.93], [3.45, 6.84, 9.39], [2.41, 8.95, 10.41], [9.14, 1.02, 4.38], [5.4, 5.19, 6.2], [4.44, 1.06, 0.22], [6.18, 3.83, 8.73], [2.64, 6.04, 6.33], [10.15, 1.92, 1.7], [6.37, 9.62, 8.18], [1.27, 5.45, 10.22], [5.01, 9.31, 10.75], [10.45, 3.35, 5.38], [8.24, 3.89, 6.53], [1.45, 0.96, 3.67], [0.09, 7.8, 10.5], [4.44, 5.61, 3.7], [0.4, 4.59, 7.64], [9.15, 5.54, 0.33], [1.93, 1.06, 0.46], [6.67, 8.36, 2.12], [2.89, 7.96, 4.49], [9.62, 4.11, 3.05], [7.47, 2.89, 4.05], [3.47, 4.24, 8.88], [3.8, 9.92, 2.55], [6.52, 5.74, 0.83], [8.41, 9.2, 4.77], [8.72, 10.35, 1.89]], "Sc": [[5.37, 10.09, 3.91], [2.14, 5.74, 8.37], [7.81, 6.86, 10.19], [7.07, 5.4, 7.56], [3.17, 2.06, 4.49], [4.72, 5.34, 10.24]]}}, "density": {"method": "The volume that VASP's r²SCAN+rVV10 gave after the learned potential's quench.", "known_error": "It was 4% from the measured density (root mean square) in 45 oxide glasses and dense films.", "g_per_cm3": 9.28}, "thermal_conductivity": {"method": "Calculated by the harmonic theory of Allen and Feldman, in r²SCAN+rVV10 without spin, by our plane-wave PAW DFT code. That relaxed the cell's atoms again at its volume, to 0.003 eV/Å, and found its force constants by perturbation theory, at 500 eV and Γ. They were interpolated to 4×4×4 wavevectors, with the long-ranged forces of the Born charges. A mode's diffusivity sums its couplings to the others by the heat flux, and we gave that sum's delta function a Gaussian's standard deviation of 1.1 meV, which is four spacings of the lower half of the modes. The modes have Bose–Einstein statistics, and the structure is frozen at every temperature. Anharmonicity, the long free paths of sound waves, any electrons' heat and a film's interfaces are left out.", "known_error": "It usually reads low, and it failed its check on films. For about 55 bulk oxide glasses at room temperature, it gave a median 0.8 of the measured value, and 0.65 to 1.1 for eight in ten. About a quarter of those were measured as diffusivities, which we multiplied by our own heat capacities. For 19 oxide and nitride films the median was 0.8 too, but that range was 0.5 to 1.6, and it predicted the changes between one laboratory's films no better than assuming none. In–Zn and In–Ga–Zn oxides read 0.45 to 0.75, and no oxide of Hf or Zr could be checked. Other temperatures are nearly unchecked, and the cold values can be much lower still, as Si₃N₄'s was at 100 K.", "at_300_k_w_per_m_k": 0.795, "along_x_y_and_z_at_300_k_w_per_m_k": [0.823, 0.755, 0.809], "by_temperature_w_per_m_k": {"100 K": 0.398, "150 K": 0.54, "200 K": 0.651, "250 K": 0.734, "300 K": 0.795, "400 K": 0.873, "500 K": 0.917, "600 K": 0.943}}, "dielectric_response": {"method": "Perturbation theory in r²SCAN+rVV10 by our DFT code, on a shifted 2×2×2 mesh, with the ions' part from the harmonic modes at Γ. One soft mode can dominate that part in a cell.", "known_error": "These weren't themselves checked against measurements. In 356 oxide cells both constants were a median 2% above those of a method in VASP, whose static constant erred by about 25% against measured oxides. That one was 1.6 to 1.8 times too high for five of nine films with much La or Zr, and only 0.4 to 0.6 of the four highest measured constants, those of Nb₂O₅, SrTa₂O₆, LaLuO₃ and a bismuth borate.", "electronic_dielectric_constant": 6.03, "static_dielectric_constant": 25.8, "mean_born_charges_e": {"Hf": 4.85, "N": -3.33, "O": -2.75, "Sc": 3.73}}, "notes_on_the_results": {"remarks": ["4 of the 6 melts showed Bragg peaks at first, and ended amorphous only when cooled again, faster."]}, "run_times": ["r²SCAN+rVV10 relaxation, perturbation theory with a field and Allen–Feldman sums in our DFT code (99 atoms): 980 s on 16 vCPUs (AMD EPYC)."]}